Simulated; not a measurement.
{"what": "The passage of one Rh atom through monolayer 1H-MoSe₂ with O in place of one Se of the upper face.", "series": ["Metals through monolayer 1H-MoSe₂ with O in place of one Se of the upper face (the metal changes)", "Rh through openings in monolayer 1H-MoSe₂ (the opening changes)", "Rh through sheets with O in place of one chalcogen of the upper face (the sheet changes)"], "method": "Plane-wave PAW DFT in our DFT code, with a smooth cutoff about 540 eV, Gaussian smearing of 0.01 eV, a dipole correction and a search for lower electronic states at each minimum and top. Structures, and every value that names no other method, are from r²SCAN+rVV10 on Γ alone, at its own lattice constant. The values of HSE06+rVV10, rev-vdW-DF2, RPBE are single points at those structures, and not their own minima or saddles. HSE06's rVV10 has our DFT code's own fitted damping. RPBE has no dispersion. Each value under energies includes the change that r²SCAN+rVV10 gave on a Γ-centred 3×3 k-mesh. The periodic cell is neutral, with one guest, and the sheet free-standing, with no substrate, metal film or field. Energies are static, with no zero-point or thermal terms, and with collinear spin and no spin–orbit coupling.", "search": "The learned potential PET-MAD-S 1.6 proposed the structures: it dropped the atom on up to ten spots of each face (or of one, where they're alike) and put it at 16 random places in the sheet, all within 2.5 Å of the defect's middle, and relaxed 14 ways through, of which 3 had their minima relaxed in DFT. The minima and tops given here were then relaxed in r²SCAN+rVV10, with every atom free and the cell fixed, the tops by a climbing elastic band. The atom was also dropped into the widest channel in r²SCAN+rVV10 itself. The path is the lowest over all those hops, which may be joined through copies by symmetry. Hops that looked far lower than the highest weren't climbed. No path was tried on which the atom stays behind in place of one of the sheet's, so a lower route may exist.", "lab_check": "The barriers are unchecked, as we found no measured one for a metal's passage through a known opening. Against related measurements, mostly on supported sheets or bulk crystals, r²SCAN+rVV10 missed two of our marks. Taking a top under the free atom's energy plus 0.3 eV as passable, it gave 4 of 5 reported outcomes (3 of them inferred with DFT's help), but not the only one that was blocked, Au at bilayer silica. For K on graphene it gave a binding 46% (0.46 eV) stronger, and a height just over 7% lower, than those on graphite, against marks of 25% and 7%. It met our marks on 6 bond lengths in graphene's holes (1.2% off on average; 4 are EXAFS fits of N-doped carbon powders) and on adatoms' sites and magnetism (5 of 6 right, but not Co's site).", "known_errors": "The search can miss a lower path or minimum. A second one, with other random starts and twice the effort, moved 5 of 58 random cases' barriers by over 0.1 eV: one down by 0.4 eV (53%), and four up by 8 to 14%. Another learned potential led DFT to a barrier over 0.1 eV lower in 2 of 27 (by 4 to 5%), and to such a deeper minimum in 1 of 28 (by 7% of its binding). Cells about twice as large moved 10 barriers by 0.05 eV on average (1.5% of their mean, but 45% of the smallest), and their binding energies by up to 7%, though the cases that depend most on the k-mesh weren't among them. In 4 cases VASP, on the same structures, differed by up to 0.02 eV in the barrier (at most 8%) and up to 0.13 eV in the binding energy (29% of that one).", "definitions": "A minimum counts if the guest has pulled none of the sheet's atoms from its place and lies within 3.3 Å of the defect's axis, or else only where no other was found. A landing is the lowest such one that an atom dropped from that side relaxed into, which can lie within the sheet, or at which the proposed paths stopped at over 2.2 Å from the middle on that side, if the way from there has the same top. A barrier is the path's top over that landing, so it leaves out the energy to get away again afterwards. The binding energy is the free atom's and the empty sheet's, less that of the deepest minimum that counts, which needn't lie on the path. A height is over the sheet's middle plane, as that lies about the atom. The solid metal is fcc Rh.", "empty_sheet": {"cell": "Mo27Se53O1", "unstrained_lattice_constant_A": 3.304, "faces_are_alike": false, "widest_straight_channel_radius_to_the_nuclei_A": 1.83, "cell_moment_muB": {"r²SCAN+rVV10": 0.0, "HSE06+rVV10": 0.0, "rev-vdW-DF2": 0.0, "RPBE": 0.0}, "highest_filled_and_lowest_empty_level_from_the_upper_vacuum_eV": {"r²SCAN+rVV10": [-5.63, -4.09], "HSE06+rVV10": [-5.86, -3.95]}, "about": "This is the lowest form that was found from starts near the plain cut. One whose atoms have hopped to other sites could be lower.", "largest_move_as_the_opening_relaxed_A": 0.25}, "free_atom_moment_muB": {"r²SCAN+rVV10": 3.0, "HSE06+rVV10": 3.0, "rev-vdW-DF2": 3.0, "RPBE": 3.0}, "energies": {"barrier_from_above_eV": {"r²SCAN+rVV10": 1.69, "HSE06+rVV10": 1.62, "rev-vdW-DF2": 1.57, "RPBE": 1.91}, "barrier_from_below_eV": {"r²SCAN+rVV10": 1.88, "HSE06+rVV10": 1.75, "rev-vdW-DF2": 1.82, "RPBE": 2.24}, "binding_energy_eV": {"r²SCAN+rVV10": 2.73, "HSE06+rVV10": 2.42, "rev-vdW-DF2": 3.05, "RPBE": 2.17}, "top_over_the_free_atom_eV": {"r²SCAN+rVV10": -0.86, "HSE06+rVV10": -0.67, "rev-vdW-DF2": -1.23, "RPBE": 0.07}, "deepest_minimum_over_the_solid_metal_eV": {"r²SCAN+rVV10": 3.05}, "top_over_the_solid_metal_eV": {"r²SCAN+rVV10": 4.93}, "deepest_minimum_over_an_adatom_on_the_perfect_sheet_eV": {"r²SCAN+rVV10": -0.04, "HSE06+rVV10": 0.0, "rev-vdW-DF2": -0.05, "RPBE": -0.06}, "top_over_an_adatom_on_the_perfect_sheet_eV": {"r²SCAN+rVV10": 1.84, "HSE06+rVV10": 1.75, "rev-vdW-DF2": 1.78, "RPBE": 2.18}}, "agreement": {"barrier_from_above": "The 4 functionals span 0.34 eV (20% of r²SCAN+rVV10's value), and agree on the sign.", "binding_energy": "The 4 functionals span 0.88 eV (32% of r²SCAN+rVV10's value), and agree on the sign.", "top_over_the_free_atom": "The 4 functionals span 1.30 eV (151% of r²SCAN+rVV10's value), and differ in sign."}, "rates": {"about": "log₁₀ of the passages a second of an atom at the upper landing, by Arrhenius's law with an assumed, and not calculated, attempt frequency of 10¹³ per second. It leaves out getting away on the far side, and the atom's leaving by easier ways.", "at_100_C": {"r²SCAN+rVV10": -9.8, "HSE06+rVV10": -8.9, "rev-vdW-DF2": -8.2, "RPBE": -12.8, "spread_in_decades": 4.6}, "at_400_C": {"r²SCAN+rVV10": 0.3, "HSE06+rVV10": 0.9, "rev-vdW-DF2": 1.2, "RPBE": -1.3, "spread_in_decades": 2.5}}, "landing_from_above": {"height_A": 2.65, "nearest_neighbours_A": {"O": [2.19], "Se": [2.39, 2.39], "Mo": [2.66]}, "guest_hirshfeld_moment_muB": 0.89, "guest_bader_charge_e": 0.25, "largest_move_of_a_sheet_atom_A": 0.19, "cell_moment_muB": {"r²SCAN+rVV10": 1.0, "HSE06+rVV10": 1.0, "rev-vdW-DF2": 1.0, "RPBE": 1.0}, "highest_filled_and_lowest_empty_level_from_the_upper_vacuum_eV": {"r²SCAN+rVV10": [-4.83, -4.17], "HSE06+rVV10": [-5.13, -3.81]}}, "landing_from_below": {"height_A": -2.81, "nearest_neighbours_A": {"Se": [2.35, 2.35, 2.35], "Mo": [2.79]}, "guest_hirshfeld_moment_muB": 0.63, "guest_bader_charge_e": 0.09, "largest_move_of_a_sheet_atom_A": 0.23, "cell_moment_muB": {"r²SCAN+rVV10": 1.0, "HSE06+rVV10": 1.0, "rev-vdW-DF2": 1.0, "RPBE": 1.0}, "highest_filled_and_lowest_empty_level_from_the_upper_vacuum_eV": {"r²SCAN+rVV10": [-5.22, -4.86], "HSE06+rVV10": [-5.55, -4.41]}}, "top_of_the_path": {"height_A": 1.02, "nearest_neighbours_A": {"O": [2.02], "Se": [2.36, 2.55, 2.69], "Mo": [2.44, 2.73, 2.75]}, "guest_hirshfeld_moment_muB": 0.17, "guest_bader_charge_e": 0.15, "sheet_bonds_opened": ["Mo–Se from 2.54 to 4.31 Å"], "sheet_bonds_made": ["Mo–Se from 4.05 to 2.85 Å", "Mo–Se from 4.08 to 2.81 Å"], "largest_move_of_a_sheet_atom_A": 1.21, "cell_moment_muB": {"r²SCAN+rVV10": 1.0, "HSE06+rVV10": 1.0, "rev-vdW-DF2": 1.0, "RPBE": 1.0}, "highest_filled_and_lowest_empty_level_from_the_upper_vacuum_eV": {"r²SCAN+rVV10": [-4.87, -4.61], "HSE06+rVV10": [-5.18, -4.4]}, "energy_of_bending_the_sheet_alone_eV": 4.94}, "path": {"about": "From above to below, in r²SCAN+rVV10, without the finer mesh. Energies count from the landing from above, and the images' include the smearing's entropy.", "steps": [{"minimum_eV": 0.0, "height_A": 2.65, "nearest_neighbours_A": {"O": [2.19], "Se": [2.39, 2.39], "Mo": [2.66]}}, {"hop": "climbed", "top_eV": 1.66, "images_height_A": [2.65, 2.1, 1.35, 1.31, 1.02, -0.05, -0.81, -1.11, -1.49], "images_eV": [0.0, 0.32, 0.39, 0.68, 1.66, 1.35, 1.59, 1.28, 0.57], "images_cell_moment_muB": [1.0, 1.0, 1.0, 1.0, 1.0, 1.0, 1.0, 1.0, 1.0], "its_dips_relaxed": [{"minimum_eV": 1.34, "height_A": -0.1, "nearest_neighbours_A": {"O": [2.21], "Mo": [2.33, 2.58, 2.66], "Se": [2.35, 2.4, 2.54]}}]}, {"minimum_eV": 0.57, "height_A": -1.49, "nearest_neighbours_A": {"Mo": [2.24, 2.82, 2.82], "Se": [2.31, 2.37, 2.6]}}, {"hop": "climbed", "top_eV": 0.77, "images_height_A": [-1.49, -1.82, -2.13, -2.56, -2.81], "images_eV": [0.57, 0.74, 0.77, 0.21, -0.19], "images_cell_moment_muB": [1.0, 1.0, 1.0, 1.0, 1.0]}, {"minimum_eV": -0.19, "height_A": -2.81, "nearest_neighbours_A": {"Se": [2.35, 2.35, 2.35], "Mo": [2.79]}}], "crosses_this_far_from_the_axis_A": 1.7, "higher_paths_tops_eV": [1.86, 2.14]}, "structures": {"about": "Cartesian positions in Å, from r²SCAN+rVV10, of the guest and of 24 of the sheet's atoms about its way.", "cell": [[14.866, 8.583, 0.0], [-14.866, 8.583, 0.0], [0.0, 0.0, 17.0]], "empty": ["Mo 3.28 -1.89 -0.03", "Mo 1.55 0.89 -0.09", "Se 3.20 0.01 1.62", "Se 3.30 0.01 -1.68", "Mo -1.55 0.89 -0.10", "O 0.00 0.00 0.93", "Se 0.00 0.00 -1.90", "Se -1.61 2.77 1.62", "Se -1.66 2.85 -1.68", "Mo 0.00 3.79 -0.03", "Se 1.61 2.77 1.62", "Se 1.66 2.85 -1.68", "Mo -1.63 -4.75 0.00", "Mo -3.28 -1.90 -0.03", "Se -1.59 -2.78 1.62", "Se -1.64 -2.86 -1.68", "Mo 1.63 -4.75 0.00", "Mo 0.00 -1.78 -0.10", "Se 1.59 -2.78 1.62", "Se 1.64 -2.86 -1.68", "Se -4.92 -2.84 1.66", "Mo -4.93 0.96 0.00", "Se -3.20 0.01 1.62", "Se -3.30 0.01 -1.68"], "landing_from_above": ["Rh 0.00 -1.42 2.59", "Mo 3.31 -1.90 -0.01", "Mo 1.57 0.92 -0.09", "Se 3.21 0.01 1.62", "Se 3.30 0.01 -1.68", "Mo -1.57 0.92 -0.09", "O 0.00 0.04 0.97", "Se 0.00 -0.02 -1.85", "Se -1.61 2.79 1.62", "Se -1.66 2.85 -1.70", "Mo 0.00 3.79 -0.04", "Se 1.61 2.79 1.62", "Se 1.66 2.85 -1.70", "Mo -1.64 -4.76 0.03", "Mo -3.31 -1.90 -0.01", "Se -1.73 -2.83 1.74", "Se -1.62 -2.86 -1.63", "Mo 1.64 -4.76 0.03", "Mo 0.00 -1.79 -0.04", "Se 1.73 -2.83 1.73", "Se 1.62 -2.86 -1.64", "Se -4.95 -2.85 1.66", "Mo -4.93 0.96 0.00", "Se -3.21 0.01 1.62", "Se -3.30 0.01 -1.68"], "landing_from_below": ["Rh 0.00 -1.99 -2.99", "Mo 3.31 -1.87 -0.04", "Mo 1.57 0.88 -0.12", "Se 3.20 0.01 1.62", "Se 3.33 0.02 -1.70", "Mo -1.56 0.88 -0.12", "O 0.00 -0.05 0.84", "Se 0.00 0.17 -2.06", "Se -1.60 2.75 1.62", "Se -1.68 2.87 -1.68", "Mo 0.00 3.79 -0.02", "Se 1.60 2.75 1.62", "Se 1.68 2.87 -1.68", "Mo -1.64 -4.76 -0.02", "Mo -3.31 -1.88 -0.04", "Se -1.56 -2.75 1.54", "Se -1.79 -2.92 -1.78", "Mo 1.64 -4.76 -0.02", "Mo 0.00 -1.80 -0.21", "Se 1.56 -2.75 1.54", "Se 1.79 -2.92 -1.78", "Se -4.92 -2.84 1.67", "Mo -4.93 0.96 0.01", "Se -3.19 0.01 1.62", "Se -3.32 0.02 -1.70"], "top_of_the_path": ["Rh -0.95 -1.27 1.07", "Mo 3.49 -2.15 -0.09", "Mo 1.53 1.27 -0.27", "Se 3.01 -0.09 1.40", "Se 3.20 -0.11 -1.75", "Mo -1.58 1.15 -0.07", "O 0.05 0.48 0.93", "Se -0.07 0.29 -2.01", "Se -1.60 2.96 1.63", "Se -1.74 2.97 -1.76", "Mo -0.02 3.91 -0.12", "Se 1.61 2.95 1.56", "Se 1.66 3.10 -1.90", "Mo -1.68 -4.89 0.15", "Mo -3.46 -2.01 0.27", "Se -1.97 -3.15 2.06", "Se -1.38 -2.70 -0.99", "Mo 1.67 -4.88 0.00", "Mo 1.06 -1.24 -0.33", "Se 1.62 -2.90 1.56", "Se 1.83 -3.05 -1.82", "Se -5.13 -2.96 1.84", "Mo -4.92 0.93 0.09", "Se -3.18 0.05 1.77", "Se -3.28 -0.10 -1.51"]}, "run_times": ["relaxation with r²SCAN+rVV10 in our DFT code (3 atoms): 7 s on 8 vCPUs (AMD EPYC).", "starting structures, relaxed by the learned potential PET-MAD-S 1.6 (81 atoms): 52 s on 4 vCPUs (AMD EPYC).", "r²SCAN+rVV10 relaxations in our DFT code, with searches for lower electronic states, 22 runs (81 to 82 atoms): 172 to 864 s each on 16 vCPUs (AMD EPYC, Intel Xeon).", "a search for resting places and paths, by the learned potential PET-MAD-S 1.6 (82 atoms): 940 s on 8 vCPUs (Intel Xeon).", "r²SCAN+rVV10 climbing elastic band in our DFT code, with a search for lower electronic states at its top, 8 runs (82 atoms): 1,614 to 4,997 s each on 16 vCPUs (AMD EPYC, Intel Xeon).", "single points in our DFT code, with searches for lower electronic states, by r²SCAN+rVV10, rev-vdW-DF2, RPBE, 5 runs (1 to 82 atoms): 46 to 2,109 s each on 16 vCPUs (AMD EPYC, Intel Xeon).", "HSE06+rVV10 single point in our DFT code, started from r²SCAN+rVV10's, with searches for lower electronic states, 5 runs (1 to 82 atoms): 14 to 129 s each on one H200.", "single points in our DFT code, with searches for lower electronic states, by r²SCAN+rVV10 (81 atoms): 416 s on 16 vCPUs (AMD EPYC).", "r²SCAN+rVV10 relaxation of the solid metal in our DFT code (1 atoms): 12 s on 8 vCPUs (AMD EPYC)."]}